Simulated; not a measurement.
{"film": "amorphous In–Zn oxide (In:Zn = 1:1)", "defect": "one added H", "method": "Plane-wave PAW DFT in VASP 6.6.1, with the potentials In_d, Ga_d_GW, Zn, O and H, at 450 eV, in a periodic amorphous cell of about 72 metal atoms, made self-consistent at the one k-point (¼, ¼, ¼). Each run begins with a rough one in PBEsol, which in a charged cell gives a BRMIX warning, as it starts from neutral atoms. Every run is a single point at a structure that r²SCAN relaxed in our DFT code, in a cell that a learned potential had quenched. A defect's structure is a minimum from a search about one site. It needn't be the lowest there, nor its charge the stable one. The cell has one defect for about 100 O, and a uniform background cancels any charge. Its O are matched to the perfect film's by the least movement, which also names any vacant site, and a distance from the defect is from the nearest of that site and its H. r²SCAN and LAK are meta-GGAs, and HSE06 is a screened hybrid. A quadrupole coupling, as NMR sees it, is C_Q = eQV_zz/h, where V_zz is the largest principal value in size of the electric field gradient at the nucleus, with the atoms at rest and no spin. η is that tensor's asymmetry, from 0 to 1, and near 1 the sign of C_Q means little. Q is 2.85783 for ²H, −25.58 for ¹⁷O, 772 for ¹¹⁵In, 107 for ⁷¹Ga and 122 for ⁶⁷Zn, in mb (Pyykkö, Mol. Phys. 116, 1328, 2018), the last good to 8%. The cores are frozen, so their polarisation is left out. The atoms described are any H, any hydroxyl's O, the nearest metal to any H on metal and, where electrons are trapped, the nearby metal or pair of metals whose spheres gain most s electrons in r²SCAN. Beside an H, those must also match the metals that hold the electrons in our DFT code. If that leaves no O or no metal, the most changed one is added, which is that within 4 Å whose 1s level the defect moves most, up or down. In, Ga and Zn count as bonded to O within 2.65, 2.35 and 2.5 Å, and to H within 2.45, 2.2 and 2.25, and H to O within 1.3.", "film's_making": "The film is modelled by 7 cubic, periodic and stoichiometric cells of 162 atoms, with no surface and no hydrogen of their own. A learned potential cooled each from a melt, at 10 K/ps from 1,900 to 700 K, at no pressure. 5 more of this film's cells were dropped for beginning to crystallise. r²SCAN relaxed the cells to zero pressure, though a cube keeps a shear stress of about 1 GPa, and aged them: it put a vacancy (neutral, and +2) or a proton at each O, or a hydride beside each metal atom, relaxed, undid that and relaxed again, and kept any form that was over 0.04 eV lower with no O–O or metal–metal bond. A wider search can still find lower ones. A sputtered or ALD film isn't made so, and its structure may differ.", "known_errors": "Against PySCF's r²SCAN with all electrons in 11 small molecules, the gradients at In, Ga and Zn were on average 10 to 12% too small with the usual potentials, and 2 to 4% with semicore ones, which free the next s and p shells. With either they were about 4% too small at O, and 3% too large at H. In four cells of amorphous InGaZnO₄, semicore potentials raised In's by 10%, Ga's by 9% and Zn's by 4%. No value here is corrected for that. In five defects' cells with the usual potentials, a cutoff of 600 eV or four k-points moved an element's in r²SCAN by under 1% on average. No larger cell was tried, and no second code has repeated a film.", "lab_check": "Against seven measured couplings of Zn, Ga and O in crystalline oxides and hydroxides, r²SCAN's median miss was 20%, which misses our bar of 15%, LAK's 20% and HSE06's 18%. r²SCAN's were 20 to 26% too small at three Ga, 43% at the one Zn, and up to 17% too large at three O. With semicore potentials, which we tried afterwards, its median miss was 18%. We found none at In or H, or in a film.", "series": "Quadrupole couplings: added H atoms in amorphous In–Zn oxide (In:Zn = 1:1)", "cell": {"name": "cell 4, site 126", "atoms_with_no_defect": "In36 Zn36 O90", "side_Å": 12.76, "film's_density_g/cm³": 6.32}, "charge": "−1", "hydrogen_is": "a hydroxyl", "atoms_within_4_Å_of_the_defect_or_described_below,_by_their_numbers_in_this_cell,_xyz_in_Å": "H 162: 0.00 0.00 0.00; O 108: -0.73 -0.32 0.63; O 141: 1.26 0.56 -0.55; Zn 55: 0.37 0.86 1.80; In 17: 0.53 -0.69 -2.27; O 93: 0.91 -2.39 -0.71; In 18: -1.03 -2.44 0.14; In 8: -2.63 0.01 -0.57; O 126: -1.45 -1.37 -1.87; O 92: -1.95 1.88 -1.00; In 15: 2.72 -1.22 0.07; O 85: 0.59 2.69 1.15; Zn 70: 0.96 2.30 -1.74; O 113: 0.03 1.23 -3.09; In 25: 2.67 2.18 0.66; O 121: -0.49 0.42 3.46; O 139: 2.35 1.03 2.52; O 90: 2.78 -0.86 -2.15; In 4: -1.22 3.43 0.20; O 77: -3.33 0.72 1.32; O 112: -3.15 -1.85 0.27; O 103: -0.62 -2.79 2.32; Zn 47: 2.83 -0.99 2.82", "about_this_form": ["Its H is bonded as at charge +1, and metals nearby trap the two further electrons. Except in Ga-rich films with no In, such forms nearly always lie over their site's form at +1 in HSE06, even with the Fermi level at the conduction edge."], "nuclei": [{"nucleus": "²H of atom 162", "is": "a hydroxyl's H", "neighbours_(and_how_many_O_each_metal_has)": "nearest O at 1.023 and 1.48 Å; its O has Zn at 1.99 Å (4 O), In at 2.20 Å (6 O), In at 2.27 Å (6 O)", "C_Q_MHz": {"r²SCAN": 0.143, "LAK": 0.137, "HSE06": 0.143}, "η": {"r²SCAN": 0.2, "LAK": 0.22, "HSE06": 0.2}}, {"nucleus": "¹⁷O of atom 108", "is": "a hydroxyl's O", "neighbours_(and_how_many_O_each_metal_has)": "Zn at 1.99 Å (4 O), In at 2.20 Å (6 O), In at 2.27 Å (6 O); H at 1.023 Å", "from_the_defect_Å": 1.02, "in_the_perfect_film": "Zn at 1.91 Å (5 O), In at 2.16 Å (6 O), In at 2.21 Å (6 O), In at 2.26 Å (6 O)", "moved_from_there_Å": 0.74, "in_the_perfect_film_in_r²SCAN": {"C_Q_MHz": 2.06, "η": 0.16}, "C_Q_MHz": {"r²SCAN": 3.34, "LAK": 3.42, "HSE06": 3.36}, "η": {"r²SCAN": 0.86, "LAK": 0.97, "HSE06": 0.86}}, {"nucleus": "⁶⁷Zn of atom 47", "is": "a metal with a share of the trapped electrons", "neighbours": "O at 1.98, 2.06 and 2.10 Å; nearest metal Zn at 2.62 Å", "from_the_defect_Å": 4.12, "in_the_perfect_film": "O at 1.88, 1.89, 2.05 and 2.06 Å; nearest metal Zn at 2.83 Å", "moved_from_there_Å": 0.38, "s_electrons_gained_in_r²SCAN": 0.05, "in_the_perfect_film_in_r²SCAN": {"C_Q_MHz": -30.8, "η": 0.18}, "C_Q_MHz": {"r²SCAN": -18.2, "LAK": -19.4, "HSE06": -19.6}, "η": {"r²SCAN": 0.16, "LAK": 0.18, "HSE06": 0.17}}], "other_atoms_within_4_Å": {"columns": "the atom (and its neighbours), its distance from the defect in Å, C_Q in MHz in the perfect film in r²SCAN, the same here in r²SCAN, LAK and HSE06, and η here in r²SCAN", "rows": ["O 141 (In3Zn, was InZn3) 1.48 -2.03 3.31 3.13 3.45 0.31", "Zn 55 (4 O, was 5 O) 2.03 -24.5 26.3 26.8 26.3 0.63", "In 17 (6 O) 2.43 -127 -71 -70 -73 0.88", "O 93 (In4) 2.65 2.97 2.34 2.18 2.56 0.08", "In 18 (6 O) 2.66 -239 -187 -185 -197 0.76", "In 8 (6 O) 2.69 -193 -188 -189 -196 0.86", "O 126 (In4) 2.73 -2.26 -2.27 -2.09 -2.41 0.56", "O 92 (In3) 2.89 5.04 5.22 4.85 5.49 0.36", "In 15 (5 O) 2.98 274 164 167 174 0.36", "O 85 (In2Zn2) 2.99 -3.44 -2.02 -1.90 -2.21 0.33", "Zn 70 (4 O) 3.04 -24.1 35.3 36.0 35.7 0.75", "O 113 (In2Zn2) 3.33 -1.64 -1.59 -1.48 -1.76 0.84", "In 25 (6 O) 3.51 171 187 186 196 0.68", "O 121 (In2Zn2) 3.52 -1.51 -1.91 -1.80 -2.05 0.80", "O 139 (In2Zn3) 3.60 3.04 3.11 2.97 3.27 0.37", "O 90 (In4) 3.62 1.95 2.74 2.55 2.92 0.97", "In 4 (6 O) 3.64 -112 -122 -122 -128 0.79", "O 77 (In3Zn) 3.66 -1.72 2.35 2.18 2.50 0.75", "O 112 (In4) 3.66 2.55 2.44 2.25 2.64 0.57", "O 103 (InZn3) 3.68 1.99 2.39 2.24 2.40 0.44"]}, "run_times": ["r²SCAN ground state, with core levels and field gradients, in VASP, 2 runs (162 to 163 atoms): 439 to 1,001 s each on 16 vCPUs (AMD EPYC, Intel Xeon).", "LAK ground state, with core levels and field gradients, in VASP (163 atoms): 594 s on 16 vCPUs (Intel Xeon).", "HSE06 ground state, with core levels and field gradients, in VASP (163 atoms): 2,791 s on 16 vCPUs (Intel Xeon)."]}